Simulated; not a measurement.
{"formula": "Hf2PdAu6", "space_group": "C2/m", "property": "relaxed structure and formation energy", "method": {"name": "r²SCAN", "program": "our DFT code", "known_error": "On alloys and other crystals with few anions or none in our tests, it missed measured formation enthalpies by 0.05 eV per atom and volumes by 1.5% on average. Its competing phases and elements may have used any of our builds. Put on one zero, their energies agreed within 0.13 meV per atom in nine of ten, but about one magnetic run in fifty ended in another state."}, "notes": ["A learned potential took the relaxation's first steps, and DFT finished it. No distortion of lower symmetry was looked for, except any that an order of spins or orbitals brings, so the crystal may be unstable against one.", "The values with spin–orbit coupling rest on a further run, with no atom moved. All the others leave it out. In our tests on six compounds, our DFT code and VASP differed by 0.01 eV per atom on average in the coupling's effect on the formation energy.", "The hull is built from a list of measured and predicted phases of these elements, in the same method. Most of those were relaxed by a learned potential and then loosely by DFT, which in a few left the potential's cell as it was.", "In our tests the cohesive energies of 22 transition metals missed by 0.4 eV per atom on average, and a compound carries its elements' errors in proportion.", "The states at the Fermi level are averaged over about 0.1 eV.", "A label such as Au1 counts that element's sites, in the structure's order.", "The formation energy is relative to hcp Hf, fcc Pd (ferromagnetic in r²SCAN, unlike the real metal; the moments lower that metal by about 10 meV per Pd atom) and fcc Au.", "Our list of phases has no other structure of this formula, so none was compared."], "values": {"formation_energy_eV_per_atom": -0.442, "energy_above_hull_meV_per_atom": 87, "cohesive_energy_eV_per_atom": 4.59, "band_gap_eV": 0.0, "states_at_fermi_level_per_eV_per_atom": 0.37, "unenhanced_sommerfeld_coefficient_mJ_per_K2_per_mol_of_atoms": 0.87, "density_g_per_cm3": 17.05, "volume_Å3_per_atom": 17.8, "magnetic_order": "none", "formation_energy_with_spin_orbit_eV_per_atom": -0.463, "band_gap_with_spin_orbit_eV": 0.0, "states_at_fermi_level_with_spin_orbit_per_eV_per_atom": 0.36, "dimensions_of_bonding": 3, "is_polar": false, "nearest_neighbours_Å": {"Au–Au": 2.8, "Hf–Pd": 2.81, "Hf–Au": 2.84, "Pd–Au": 2.84}, "neighbours": {"Hf": "2 Pd at 2.81 Å, 9 Au at 2.84 to 2.99 Å and 1 Hf at 3.41 Å", "Pd": "4 Hf at 2.81 Å and 8 Au (4 at 2.84, 2 at 2.91 and 2 at 3.10 Å) [cuboctahedron]", "Au1": "7 Au at 2.80 to 3.24 Å, 4 Hf (2 at 2.92 and 2 at 2.95 Å) and 1 Pd at 3.10 Å [cuboctahedron]", "Au2": "3 Hf (2 at 2.84 and 1 at 2.90 Å), 8 Au at 2.87 to 3.24 Å and 1 Pd at 2.91 Å [cuboctahedron]", "Au3": "2 Pd at 2.84 Å, 2 Hf at 2.85 and 2.99 Å and 8 Au at 2.86 to 3.22 Å [cuboctahedron]"}, "shortest_distances_of_other_pairs_Å": {"Pd–Pd": 3.87}, "lowest_mixture_of_other_formulas": [{"formula": "HfAu4", "space_group": "Pnma", "share_of_atoms": 0.556, "formation_energy_eV_per_atom": -0.433, "structure_is_by_analogy": true}, {"formula": "HfPdAu2", "space_group": "Pmmn", "share_of_atoms": 0.444, "formation_energy_eV_per_atom": -0.648, "structure_is_from": "OQMD"}], "energy_above_that_mixture_meV_per_atom": 87}, "structure": {"cell": {"a": 13.065, "b": 3.865, "c": 6.901, "beta": 113.13}, "sites": [["Hf", "4i", 0.4393, 0, 0.6783], ["Pd", "2a", 0, 0, 0], ["Au", "4i", 0.1047, 0, 0.6677], ["Au", "4i", 0.2221, 0, 0.3317], ["Au", "4i", 0.3408, 0, 0.0022]], "relaxed_in": "r²SCAN", "before_relaxation": {"source": "a calculated one from the Alexandria database", "space_group": "C2/m", "cell": {"a": 13.223, "b": 3.853, "c": 7.009, "beta": 113.29}, "sites": [["Hf", "4i", 0.4399, 0, 0.6791], ["Pd", "2a", 0, 0, 0], ["Au", "4i", 0.1045, 0, 0.6662], ["Au", "4i", 0.2223, 0, 0.3327], ["Au", "4i", 0.3404, 0, 0.0021]]}}, "notes_on_the_results": {"notes": ["No lower state came from starting with parallel or opposed spins."]}, "run_times": {"relaxation_and_ground_state": ["The learned potential PET-MAD, first guess at the structure, which DFT may not use (9 atoms): 13 s on 4 vCPUs (AMD EPYC).", "Our DFT code, r²SCAN single point, 7 runs (9 atoms): from 23 s (72 k-points, spin-polarised) to 50 s (200 k-points, spin-polarised, light settings) on 4 vCPUs (Intel Xeon), summing to 3.6 min.", "Our DFT code, r²SCAN single point, 5 runs: from 15 s (9 atoms, 560 k-points) to 55 s (18 atoms, 120 k-points, spin-polarised, light settings) on 16 vCPUs (Intel Xeon), summing to 2.9 min.", "Our DFT code, r²SCAN relaxation (9 atoms, 270 k-points, 7 steps): 10 s on 16 vCPUs (AMD EPYC).", "Our DFT code, r²SCAN single point with band energies (9 atoms, 300 k-points, bands at 424 k-points): 41 s on 16 vCPUs (Intel Xeon).", "Our DFT code, r²SCAN single point with density of states (9 atoms, 135 k-points, 1,080-point k-mesh for the density of states): 6 s on 16 vCPUs (AMD EPYC).", "Our DFT code, r²SCAN+SOC single point with density of states (9 atoms, 135 k-points, 1,080-point k-mesh for the density of states): 29 s on 16 vCPUs (AMD EPYC).", "Together these used 85 vCPU-minutes."]}}